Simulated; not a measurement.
{"formula": "C14H16CdN2O6", "space_group": "P2_1/c", "property": "band gap", "method": {"name": "HSE06, without phonons or spin–orbit coupling, but for the values that name the coupling", "program": "dft", "known_error": "In our tests on crystals other than halides to which it gave 4 to 6 eV, HSE06 missed 14 measured band gaps by 0.4 eV on average, nearly always too narrow, and 28 edges of absorption by as much, either way."}, "notes": ["Coordinates of k are in the reciprocal axes of the conventional cell."], "values": {"band_gap_eV": 4.85, "gap_type": "direct", "valence_top_at": "Γ", "conduction_bottom_at": "Γ", "least_direct_gap_eV": 4.85, "band_gap_with_spin_orbit_eV": 4.84}, "structure": {"cell": {"a": 9.311, "b": 8.583, "c": 10.995, "beta": 124.15}, "sites": [["N", "4e", 0.2753, 0.0642, 0.0589], ["H", "4e", 0.023, 0.1495, 0.2214], ["H", "4e", 0.0963, 0.5162, 0.8029], ["H", "4e", 0.1795, 0.0513, 0.6412], ["H", "4e", 0.1687, 0.1709, 0.8582], ["H", "4e", 0.2781, 0.7035, 0.3427], ["H", "4e", 0.2987, 0.0398, 0.5614], ["H", "4e", 0.4015, 0.537, 0.7638], ["H", "4e", 0.4511, 0.2297, 0.415], ["Cd", "2a", 0, 0, 0], ["C", "4e", 0.141, 0.6611, 0.0281], ["C", "4e", 0.2591, 0.5263, 0.1227], ["C", "4e", 0.2885, 0.1477, 0.9632], ["C", "4e", 0.4034, 0.6644, 0.3698], ["C", "4e", 0.4154, 0.5761, 0.2689], ["C", "4e", 0.4197, 0.0305, 0.1899], ["C", "4e", 0.4468, 0.2018, -0.0043], ["O", "4e", 0.1012, 0.0635, 0.2402], ["O", "4e", 0.0961, 0.6698, 0.8966], ["O", "4e", 0.094, 0.7464, 0.5881]], "relaxed_in": "r²SCAN+rVV10", "starting_structure": "a measured one from the Crystallography Open Database"}, "ground_state": {"method": "r²SCAN+rVV10", "program": "dft", "energy_above_hull_meV_per_atom": 144, "band_gap_eV": 3.71, "magnetic_order": "none"}, "notes_on_the_results": {"notes": ["The conduction bands are as low at a point near k = (0.11, 0.04, −0.52), to within 0.01 eV.", "The gap with spin–orbit coupling is HSE06's, less the 0.01 eV that the coupling takes from the gap in r²SCAN on this structure."]}, "run_times": {"this_property": ["HSE06 single point with band energies (78 atoms, 8 k-points, bands at 5 k-points): 32 s on 32 vCPUs (AMD EPYC).", "r²SCAN single point, 2 runs (78 atoms): 13 s (16 k-points) and 37 s (60 k-points) on 16 vCPUs.", "r²SCAN single point with band energies, 3 runs (78 atoms, 16 k-points): from 16 s (bands at 15 k-points) to 38 s (bands at 60 k-points) on 16 vCPUs (AMD EPYC), summing to 72 s.", "r²SCAN+SOC single point with band energies (78 atoms, 16 k-points, with a search for the band edges over many further k-points): 28 s on 16 vCPUs (AMD EPYC).", "Together these used 57 vCPU-minutes.", "Of these, the runs added for a study of the band edges with spin–orbit coupling (methods run: r²SCAN, r²SCAN+SOC) used 40 vCPU-minutes.", "A calculation may also rest on runs that weren't added for it."]}}